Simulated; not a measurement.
{"formula": "MnFeCrSe4", "space_group": "P4_122", "property": "relaxed structure and formation energy", "method": {"name": "r²SCAN", "program": "dft", "known_error": "On magnetic metals in our tests, it missed measured formation enthalpies by 0.08 eV per atom and volumes by 2% on average. Its competing phases and elements may have used any of our builds. Put on one zero, their energies agreed within 0.13 meV per atom in nine of ten, but about one magnetic run in fifty ended in another state."}, "notes": ["A learned potential took the relaxation's first steps, and DFT finished it. No distortion of lower symmetry was looked for, except any that an order of spins or orbitals brings, so the crystal may be unstable against one.", "The hull is built from a list of measured and predicted phases of these elements, in the same method. Most of those were relaxed by a learned potential and then loosely by DFT, which in a few left the potential's cell as it was.", "In our tests the cohesive energies of 22 transition metals missed by 0.4 eV per atom on average, and a compound carries its elements' errors in proportion.", "A label such as Se1 counts that element's sites, in the structure's order.", "Our list of phases has no other structure of this formula, so none was compared.", "r²SCAN can give a metal moments that are too large, or that the real one lacks, and can choose the wrong order."], "caution": "Some of these results are doubtful; see the notes after them.", "values": {"formation_energy_eV_per_atom": -0.692, "energy_above_hull_meV_per_atom": 38, "cohesive_energy_eV_per_atom": 3.76, "band_gap_eV": 0.0, "states_at_fermi_level_per_eV_per_atom": 0.06, "unenhanced_sommerfeld_coefficient_mJ_per_K2_per_mol_of_atoms": 0.15, "density_g_per_cm3": 5.28, "volume_Å3_per_atom": 21.51, "magnetic_order": "ferrimagnetic", "kind_of_order_is_decided_in_this_method": true, "net_moment_μB_per_formula_unit": 3.0, "dimensions_of_bonding": 3, "is_polar": false, "nearest_neighbours_Å": {"Mn–Se": 2.46, "Cr–Se": 2.55, "Fe–Se": 2.57}, "neighbours": {"Mn": "4 Se (2 at 2.46 and 2 at 2.48 Å) [MnSe₄ tetrahedron]", "Fe": "6 Se (2 at 2.57 and 4 at 2.59 Å) [FeSe₆ octahedron, angles 85 to 96°]", "Cr": "6 Se (4 at 2.55 and 2 at 2.56 Å) [CrSe₆ octahedron, angles 84 to 95°]", "Se1": "1 Mn at 2.46 Å, 1 Cr at 2.56 Å and 2 Fe at 2.57 and 2.59 Å", "Se2": "1 Mn at 2.48 Å, 2 Cr at 2.55 Å and 1 Fe at 2.59 Å"}, "shortest_distances_of_other_pairs_Å": {"Fe–Fe": 3.72, "Fe–Cr": 3.77, "Cr–Cr": 3.77}, "lowest_mixture_of_other_formulas": [{"formula": "MnCr2Se4", "space_group": "Fd-3m", "share_of_atoms": 0.5, "formation_energy_eV_per_atom": -0.9, "structure_is_by_analogy": true}, {"formula": "Fe4Se5", "space_group": "P4/n", "share_of_atoms": 0.257, "formation_energy_eV_per_atom": -0.429, "structure_is_from": "our own calculations"}, {"formula": "Mn2FeSe4", "space_group": "Fd-3m", "share_of_atoms": 0.2, "formation_energy_eV_per_atom": -0.705, "structure_is_from": "our own calculations"}, {"formula": "MnSe2", "space_group": "P-3m1", "share_of_atoms": 0.043, "formation_energy_eV_per_atom": -0.675, "structure_is_by_analogy": true}], "energy_above_that_mixture_meV_per_atom": 38}, "structure": {"cell": {"a": 7.532, "c": 10.617}, "sites": [["Mn", "4c", 0.2538, 0.2538, 0.375], ["Fe", "4a", 0, 0.2448, 0], ["Cr", "4b", 0.5, 0.2483, 0], ["Se", "8d", 0.0157, 0.253, 0.7567], ["Se", "8d", 0.2519, 0.4784, 0.9894]], "relaxed_in": "r²SCAN", "before_relaxation": {"source": "a calculated one from the Open Quantum Materials Database", "space_group": "P4_122", "cell": {"a": 7.341, "c": 10.302}, "sites": [["Mn", "4c", 0.2447, 0.2447, 0.375], ["Fe", "4a", 0, 0.2507, 0], ["Cr", "4b", 0.5, 0.2481, 0], ["Se", "8d", 0.0235, 0.2372, 0.7665], ["Se", "8d", 0.2395, 0.4759, 0.9957]]}}, "notes_on_the_results": {"notes": ["The states at the Fermi level are averaged over about 0.1 eV. Its bands overlap so little that this average may be what gives it most of them, so they and the Sommerfeld coefficient are only rough.", "Through its 4 Se, Mn shares corners with 6 Fe and 6 Cr. Through its 6 Se, Fe shares edges with 2 Fe and 4 Cr, and corners with 6 Mn. Through its 6 Se, Cr shares edges with 4 Fe and 2 Cr, and corners with 6 Mn.", "The formation energy is relative to antiferromagnetic δ-Mn (lower in r²SCAN than its usual form), ferromagnetic bcc Fe, antiferromagnetic bcc Cr and trigonal Se.", "The MnSe₂ in the mixture lies 46 meV per atom below a measured form, which is in space group Pa-3 (COD 1010097).", "Any gap is under 0.05 eV, as the valence and conduction bands touch or nearly do.", "Its bands, in r²SCAN, touch or overlap only slightly, and that functional can close a real gap."]}, "run_times": {"relaxation_and_ground_state": ["The learned potential PET-OMat, first guess at the structure, which DFT may not use (28 atoms): 9 s on 4 vCPUs (Intel Xeon).", "r²SCAN single point, 2 runs (28 atoms, 3×3×3 k-mesh, spin-polarised): 2.0 to 3.4 min each on 4 vCPUs (Intel Xeon).", "r²SCAN single point, 74 runs (spin-polarised): from 32 s to 7.5 min (both of those: 28 atoms, 64 k-points, light settings) on 16 vCPUs (Intel Xeon), summing to 2.3 h.", "r²SCAN relaxation, 8 runs (spin-polarised): from 1.7 min (56 atoms, 3×3×3 k-mesh, 6 steps) to 5.4 min (28 atoms, 64 k-points, 6 steps) on 16 vCPUs (Intel Xeon), summing to 23 min.", "r²SCAN single point with band energies, 3 runs (28 atoms, 150 k-points, spin-polarised): from 73 s (bands at 7 k-points) to 4.7 min (bands at 66 k-points) on 16 vCPUs (Intel Xeon), summing to 7.1 min.", "Together these used 45 vCPU-hours."]}}